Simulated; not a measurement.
{"formula": "Ba2Ag3ZnGa4", "space_group": "P-4m2", "property": "relaxed structure and formation energy", "method": {"name": "r²SCAN", "program": "dft", "known_error": "On alloys and other crystals with few anions or none in our tests, it missed measured formation enthalpies by 0.05 eV per atom and volumes by 1.5% on average. Its competing phases and elements may have used any of our builds. Put on one zero, their energies agreed within 0.13 meV per atom in nine of ten, but about one magnetic run in fifty ended in another state."}, "notes": ["A learned potential took the relaxation's first steps, and DFT finished it. No distortion of lower symmetry was looked for, except any that an order of spins or orbitals brings, so the crystal may be unstable against one.", "The hull is built from a list of measured and predicted phases of these elements, in the same method. Most of those were relaxed by a learned potential and then loosely by DFT, which in a few left the potential's cell as it was.", "In our tests the cohesive energies of 22 transition metals missed by 0.4 eV per atom on average, and a compound carries its elements' errors in proportion.", "The states at the Fermi level are averaged over about 0.1 eV.", "A label such as Ag1 counts that element's sites, in the structure's order.", "The formation energy is relative to bcc Ba, fcc Ag, hcp Zn and α-Ga.", "Our list of phases has no other structure of this formula, so none was compared."], "structure": {"cell": {"a": 4.62, "c": 10.847}, "sites": [["Ba", "2g", 0, 0.5, 0.2493], ["Ag", "1a", 0, 0, 0], ["Ag", "2g", 0, 0.5, 0.6283], ["Zn", "1b", 0.5, 0.5, 0], ["Ga", "1c", 0.5, 0.5, 0.5], ["Ga", "1d", 0, 0, 0.5], ["Ga", "2g", 0, 0.5, 0.8799]], "relaxed_in": "r²SCAN", "before_relaxation": {"source": "a calculated one from the Alexandria database", "space_group": "P-4m2", "cell": {"a": 4.63, "c": 11.104}, "sites": [["Ba", "2g", 0, 0.5, 0.2486], ["Ag", "1a", 0, 0, 0], ["Ag", "2g", 0, 0.5, 0.6295], ["Zn", "1b", 0.5, 0.5, 0], ["Ga", "1c", 0.5, 0.5, 0.5], ["Ga", "1d", 0, 0, 0.5], ["Ga", "2g", 0, 0.5, 0.877]]}}, "values": {"formation_energy_eV_per_atom": -0.309, "energy_above_hull_meV_per_atom": 63, "cohesive_energy_eV_per_atom": 2.86, "band_gap_eV": 0.0, "states_at_fermi_level_per_eV_per_atom": 0.58, "unenhanced_sommerfeld_coefficient_mJ_per_K2_per_mol_of_atoms": 1.36, "density_g_per_cm3": 6.76, "volume_Å3_per_atom": 23.15, "magnetic_order": "none", "dimensions_of_bonding": 3, "is_polar": false, "nearest_neighbours_Å": {"Ag–Ga": 2.65, "Zn–Ga": 2.65, "Ba–Ag": 3.53}, "neighbours": {"Ba": "6 Ag (4 at 3.53 and 2 at 3.56 Å), 8 Ga (4 at 3.55 and 4 at 3.57 Å) and 2 Zn at 3.56 Å", "Ag1": "4 Ga at 2.65 Å, 4 Zn at 3.27 Å and 4 Ba at 3.56 Å", "Ag2": "5 Ga (4 at 2.70 and 1 at 2.73 Å) and 4 Ba at 3.53 Å", "Zn": "4 Ga at 2.65 Å, 4 Ag at 3.27 Å and 4 Ba at 3.56 Å [distorted cuboctahedron]", "Ga1 and Ga2": "4 Ag at 2.70 Å, 4 Ga at 3.27 Å and 4 Ba at 3.57 Å", "Ga3": "3 Ag (2 at 2.65 and 1 at 2.73 Å), 2 Zn at 2.65 Å and 4 Ba at 3.55 Å"}, "lowest_mixture_of_other_formulas": [{"formula": "BaAgGa3", "space_group": "Cmcm", "share_of_atoms": 0.571, "formation_energy_eV_per_atom": -0.433, "structure_is_by_analogy": true}, {"formula": "BaAg3Zn2", "space_group": "Cmcm", "share_of_atoms": 0.3, "formation_energy_eV_per_atom": -0.225, "structure_is_from": "OQMD"}, {"formula": "BaGa2", "space_group": "P6/mmm", "share_of_atoms": 0.086, "formation_energy_eV_per_atom": -0.577, "structure_is_from": "the Materials Project"}, {"formula": "BaAg5", "space_group": "P6/mmm", "share_of_atoms": 0.043, "formation_energy_eV_per_atom": -0.164, "structure_is_from": "the Materials Project"}], "energy_above_that_mixture_meV_per_atom": 63}, "notes_on_the_results": {"notes": ["No lower state came from starting with parallel or opposed spins."]}, "run_times": {"relaxation_and_ground_state": ["The learned potential PET-MAD, first guess at the structure, which DFT may not use (10 atoms): 12 s on 4 vCPUs (AMD EPYC).", "r²SCAN single point, 10 runs (10 atoms): from 14 s (144 k-points, light settings) to 30 s (144 k-points, spin-polarised, light settings) on 4 vCPUs (AMD EPYC), summing to 4.0 min.", "r²SCAN single point, 2 runs (20 atoms, 72 k-points, spin-polarised, light settings): 22 to 33 s each on 16 vCPUs (AMD EPYC).", "r²SCAN relaxation, 2 runs (10 atoms, 5 steps): 13 s (192 k-points) and 18 s (384 k-points) on 16 vCPUs (AMD EPYC).", "r²SCAN single point with band energies (10 atoms, 196 k-points, bands at 111 k-points): 17 s on 16 vCPUs (AMD EPYC).", "Together these used 44 vCPU-minutes."]}}